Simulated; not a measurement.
{"formula": "Nb2Se9", "space_group": "C2/c", "property": "relaxed structure and formation energy", "method": {"name": "r²SCAN+rVV10", "program": "dft", "known_error": "On crystals of molecules or chains in our tests, it missed measured formation enthalpies by 0.07 eV per atom and volumes by 3% on average. Its competing phases and elements may have used any of our builds. Put on one zero, their energies agreed within 0.13 meV per atom in nine of ten, but about one magnetic run in fifty ended in another state."}, "notes": ["A learned potential took the relaxation's first steps, and DFT finished it. No distortion of lower symmetry was looked for, except any that an order of spins or orbitals brings, so the crystal may be unstable against one.", "The hull is built from a list of measured and predicted phases of these elements, in the same method. Most of those were relaxed by a learned potential and then loosely by DFT, which in a few left the potential's cell as it was.", "In our tests the cohesive energies of 22 transition metals missed by 0.4 eV per atom on average, and a compound carries its elements' errors in proportion.", "A label such as Se1 counts that element's sites, in the structure's order.", "The formation energy is relative to bcc Nb and trigonal Se."], "caution": "Some of these results are doubtful; see the notes after them.", "values": {"formation_energy_eV_per_atom": -0.588, "energy_above_hull_meV_per_atom": 0, "cohesive_energy_eV_per_atom": 4.03, "band_gap_eV": 0.82, "gap_is_direct": false, "least_direct_gap_eV": 0.87, "density_g_per_cm3": 5.22, "volume_Å3_per_atom": 25.93, "magnetic_order": "none", "dimensions_of_bonding": 1, "is_polar": false, "nearest_neighbours_Å": {"Se–Se": 2.32, "Nb–Se": 2.63}, "neighbours": {"Nb": "8 Se at 2.63 to 2.74 Å and 1 Nb at 2.89 Å", "Se1": "2 Se at 2.66 Å and 2 Nb at 2.69 Å", "Se2": "2 Se at 2.37 and 2.66 Å and 1 Nb at 2.63 Å", "Se3": "1 Se at 2.37 Å and 2 Nb at 2.73 and 2.74 Å", "Se4": "1 Se at 2.32 Å and 2 Nb at 2.64 and 2.65 Å", "Se5": "1 Se at 2.32 Å and 2 Nb at 2.63 and 2.65 Å"}, "lowest_mixture_of_other_formulas": [{"formula": "NbSe3", "space_group": "P2_1/m", "share_of_atoms": 0.727, "formation_energy_eV_per_atom": -0.801, "structure_is_from": "the Materials Project"}, {"formula": "Se", "share_of_atoms": 0.273}], "energy_above_that_mixture_meV_per_atom": -6}, "structure": {"cell": {"a": 10.929, "b": 12.786, "c": 8.191, "beta": 94.77}, "sites": [["Nb", "8f", 0.1312, 0.2316, 0.4139], ["Se", "4e", 0, 0.0813, 0.25], ["Se", "8f", 0.0591, 0.1474, 0.9588], ["Se", "8f", 0.1042, 0.3062, 0.1011], ["Se", "8f", 0.1621, 0.3488, 0.6791], ["Se", "8f", 0.2343, 0.4187, 0.4439]], "relaxed_in": "r²SCAN+rVV10", "before_relaxation": {"source": "a guess, made by putting other elements into another crystal's structure, and relaxing or resizing it with learned potentials", "space_group": "C2/c", "cell": {"a": 11.096, "b": 13.461, "c": 8.63, "beta": 97.75}, "sites": [["Nb", "8f", 0.1315, 0.2314, 0.4114], ["Se", "4e", 0, 0.0887, 0.25], ["Se", "8f", 0.0561, 0.1484, 0.9771], ["Se", "8f", 0.1048, 0.2987, 0.1112], ["Se", "8f", 0.1649, 0.3421, 0.6677], ["Se", "8f", 0.229, 0.4112, 0.4472]]}}, "notes_on_the_results": {"notes": ["Through its 8 Se, Nb shares faces with 2 Nb.", "The strongest bonds, judged by their lengths, form chains, and the shortest contact between those is Se–Se at 3.42 Å.", "Another structure of this formula, one from the Materials Project in space group P-1, is level with the crystal, and has nearly the same volume.", "No moments survive from a start with parallel spins.", "The band gap is indirect, from the zone-boundary point k = (0, 1, 0) to a point near k = (0.16, 1, −0.39). The least direct gap lies at a point near k = (0.14, 0.94, −0.37). Here k is in the reciprocal axes of the conventional cell.", "At its size, the gap in r²SCAN+rVV10 is typically 20 to 40% too narrow, by our tests, and can be under half the real one."]}, "run_times": {"relaxation_and_ground_state": ["The learned potential PET-MAD, first guess at the structure, which DFT may not use (22 atoms): 12 s on 4 vCPUs (Intel Xeon).", "r²SCAN+rVV10 single point, 2 runs (22 atoms): 16 s (16 k-points, spin-polarised) and 20 s (96 k-points) on 16 vCPUs (AMD EPYC).", "r²SCAN+rVV10 relaxation, 3 runs (22 atoms): from 21 s (36 k-points, 5 steps) to 30 s (16 k-points, 11 steps) on 16 vCPUs (AMD EPYC), summing to 73 s.", "r²SCAN+rVV10 single point with band energies, 3 runs (22 atoms, 48 k-points): from 16 s (bands at 20 k-points) to 39 s (bands at 102 k-points) on 16 vCPUs (AMD EPYC), summing to 73 s.", "Together these used 49 vCPU-minutes."]}}